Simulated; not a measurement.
{"material": "amorphous Ti₄₅Zr₂₇Cu₂₂Ni₆", "family": "amorphous metals", "design": {"base": "Ti", "second": "Cu", "second_percent": 22, "third": "Zr", "third_percent": 27, "fourth": "Ni", "fourth_percent": 6}, "nominal_atomic_percent": {"Cu": 22.0, "Ni": 6.0, "Ti": 45.0, "Zr": 27.0}, "method": "One cell of this glass, which learned potentials quenched from the melt and DFT then relaxed. One cell's values scatter about the glass's. So fast a quench leaves more disorder than a real glass has, and the composition may really crystallise or unmix. VASP then calculated the cells in r²SCAN at one k-point, without spin. A cell counts as relaxed if no force is over 0.15 eV/Å. For the moduli, our DFT code relaxed the atoms of this cell further, to a tolerance of 0.01 eV/Å, in r²SCAN at one k-point, at VASP's volume and with spin treated as in VASP. No atom moved by more than 0.04 Å. Our DFT code then relaxed the atoms again under each of six strains, at ±1%. A cell gives no moduli if an atom then moves by over 0.15 Å. One k-point is coarse for a metal, so a finer mesh could move the moduli either way. The moduli are Voigt's averages, an upper bound. Neighbours are counted within the mean of their solid-angle shells, and their means are over the atoms. The mean bond length averages each kind of bond's median. The formation energy is from the elements' crystals and molecules, whose runs had their own cutoff and k-meshes, with no correction.", "check_against_measurements": {"summary": "Against measurements on amorphous metals, this method's mean error, and its root-mean-square error in a change, were: density 3% high and 9% (31 cases); Young's modulus 9% low and 17% (58 cases, and 2 with no value). Over amorphous materials of all sorts, they were 1% high and 2% for 50 bond lengths, and 1% high and 13% for 53 coordination numbers. No formation energy or thermal conductivity was compared. Magnetisations were compared almost only for alloys rich in Fe, Co and Ni. The spins start parallel, so a dilute alloy can keep a moment here and really be no ferromagnet, as Co₄₅Y₅₅ did, with 0.12 T. Moduli for which DFT relaxed the atoms under strain, as here, weren't compared with measurements. In those that were, a learned potential proposed how the atoms shift, which relaxes them less fully, and so gives stiffer values. So this record's method is probably further below measured moduli, on average, than that comparison shows.", "properties": {"density": {"bar": "missed, with an error in a change of 9%, against a bar of 5.5% and 80% for predicting no change", "least_change_taken_as_resolved": "10%"}, "Young's modulus": {"bar": "unchecked", "least_change_taken_as_resolved": "22%"}}}, "atoms_in_the_cell": {"Cu": 22, "Ni": 6, "Ti": 45, "Zr": 27}, "density_g_per_cm3": 6.144, "youngs_modulus_gpa": 75.515, "mean_coordination": 12.4, "mean_bond_length_angstrom": 2.909, "formation_energy_ev_per_atom": 0.002, "bulk_modulus_gpa": 113.243, "shear_modulus_gpa": 27.186, "failures": [], "structure_from_the_learned_potential": {"cubic_cell_side_angstrom": 11.99, "positions_angstrom": {"Cu": [[10.005, 8.563, 3.607], [11.309, 0.388, 9.904], [11.954, 9.17, 2.092], [10.36, 1.148, 0.326], [5.519, 7.84, 6.292], [3.348, 7.373, 9.754], [4.988, 9.027, 8.471], [2.239, 3.257, 10.84], [2.042, 3.616, 4.781], [1.969, 3.255, 7.179], [0.815, 6.979, 1.077], [6.856, 10.864, 8.579], [2.8, 5.039, 8.81], [6.674, 2.035, 0.461], [11.19, 0.265, 5.005], [8.956, 1.735, 10.147], [11.3, 2.773, 10.406], [1.681, 5.794, 10.986], [3.215, 7.571, 0.19], [0.707, 11.717, 2.576], [8.811, 3.523, 6.306], [1.013, 6.938, 8.843]], "Ni": [[6.647, 0.898, 5.041], [3.557, 9.716, 10.626], [6.479, 3.857, 7.364], [9.637, 8.649, 1.119], [2.791, 11.546, 6.455], [8.274, 6.532, 9.438]], "Ti": [[0.409, 7.537, 4.103], [4.221, 3.87, 3.712], [5.33, 8.956, 3.636], [10.454, 6.172, 4.972], [10.419, 8.763, 6.182], [11.275, 9.221, 8.958], [0.883, 1.142, 11.903], [4.246, 11.792, 8.578], [7.298, 9.166, 1.353], [4.563, 9.543, 1.053], [4.267, 5.336, 11.106], [2.926, 6.458, 4.636], [5.999, 10.5, 10.893], [1.332, 1.296, 5.527], [1.214, 8.421, 10.944], [7.068, 11.141, 3.532], [3.129, 9.282, 5.606], [5.46, 1.733, 2.982], [0.306, 4.42, 8.893], [4.291, 3.12, 0.483], [0.834, 8.331, 6.711], [4.154, 4.608, 6.367], [1.038, 5.578, 6.246], [5.383, 6.945, 1.711], [1.781, 1.392, 8.816], [11.278, 3.655, 5.914], [5.894, 11.775, 1.237], [2.043, 10.68, 0.771], [2.425, 9.524, 8.401], [0.341, 4.834, 3.491], [5.577, 6.185, 4.426], [0.402, 11.155, 7.272], [1.378, 11.08, 10.173], [8.396, 11.574, 0.031], [9.007, 1.51, 4.803], [7.77, 8.752, 4.907], [8.199, 1.55, 2.302], [7.924, 6.852, 3.102], [9.197, 11.344, 9.145], [6.5, 0.934, 10.274], [10.561, 6.54, 1.975], [3.271, 7.057, 7.306], [10.531, 6.563, 7.88], [6.573, 3.493, 4.895], [0.644, 10.263, 4.591]], "Zr": [[5.782, 7.825, 10.823], [4.307, 1.677, 5.975], [2.817, 5.359, 1.794], [2.317, 2.038, 2.336], [8.957, 11.072, 6.097], [10.851, 6.345, 10.81], [0.266, 4.089, 0.609], [8.811, 8.85, 10.648], [7.86, 8.539, 7.827], [5.743, 10.627, 6.179], [9.265, 3.586, 0.284], [9.908, 11.077, 2.752], [11.184, 10.419, 11.857], [9.251, 4.206, 3.398], [3.654, 11.407, 3.643], [8.063, 6.355, 0.192], [7.324, 1.469, 7.548], [6.741, 4.013, 10.658], [9.208, 4.18, 8.864], [6.51, 4.351, 1.923], [2.591, 8.58, 2.719], [7.938, 5.975, 6.182], [5.853, 5.98, 8.52], [4.462, 2.881, 9.039], [10.78, 1.626, 7.603], [3.72, 0.568, 11.33], [11.259, 2.001, 2.78]]}}, "structure_relaxed_by_dft": {"cubic_cell_side_angstrom": 11.984, "positions_angstrom": {"Cu": [[10.094, 8.356, 3.6], [11.233, 0.432, 9.906], [11.89, 9.059, 2.034], [10.291, 1.188, 0.233], [5.504, 7.771, 6.265], [3.314, 7.411, 9.8], [4.942, 9.052, 8.429], [2.219, 3.246, 10.696], [2.167, 3.704, 4.86], [2.073, 3.342, 7.232], [0.798, 6.928, 1.072], [6.792, 10.858, 8.532], [2.857, 5.103, 8.866], [6.576, 2.038, 0.504], [11.201, 0.306, 4.974], [8.961, 1.776, 10.083], [11.294, 2.806, 10.404], [1.729, 5.79, 10.999], [3.163, 7.593, 0.245], [0.696, 11.619, 2.571], [8.871, 3.594, 6.258], [1.017, 6.97, 8.848]], "Ni": [[6.634, 0.844, 5.128], [3.535, 9.765, 10.627], [6.503, 3.914, 7.296], [9.597, 8.552, 1.133], [2.793, 11.62, 6.479], [8.331, 6.557, 9.388]], "Ti": [[0.578, 7.317, 3.96], [4.276, 3.78, 3.657], [5.248, 8.91, 3.681], [10.464, 6.084, 5.045], [10.418, 8.685, 6.148], [11.255, 9.326, 8.879], [0.897, 1.173, 11.891], [4.273, 11.805, 8.511], [7.265, 9.157, 1.37], [4.522, 9.503, 1.098], [4.336, 5.418, 11.187], [3.073, 6.607, 4.713], [5.987, 10.5, 10.906], [1.327, 1.406, 5.536], [1.101, 8.444, 10.97], [6.99, 11.144, 3.539], [3.065, 9.359, 5.649], [5.511, 1.685, 2.98], [0.338, 4.419, 8.887], [4.165, 3.193, 0.57], [0.862, 8.295, 6.633], [4.247, 4.653, 6.392], [1.094, 5.605, 6.261], [5.385, 6.927, 1.738], [1.792, 1.351, 8.702], [11.353, 3.65, 6.068], [5.832, 11.753, 1.231], [2.067, 10.726, 0.725], [2.364, 9.554, 8.459], [0.302, 4.638, 3.532], [5.661, 6.085, 4.386], [0.473, 11.15, 7.169], [1.33, 11.089, 10.17], [8.359, 11.546, 0.069], [8.953, 1.502, 4.851], [7.796, 8.763, 4.839], [8.234, 1.577, 2.265], [7.949, 6.83, 3.028], [9.104, 11.328, 9.162], [6.51, 0.924, 10.277], [10.524, 6.393, 1.866], [3.308, 7.111, 7.359], [10.549, 6.595, 7.93], [6.609, 3.432, 4.882], [0.462, 10.17, 4.566]], "Zr": [[5.77, 7.921, 10.782], [4.318, 1.701, 5.964], [2.783, 5.463, 1.998], [2.241, 2.08, 2.432], [8.947, 11.027, 6.022], [10.85, 6.22, 10.825], [0.392, 4.032, 0.627], [8.925, 8.845, 10.649], [7.986, 8.597, 7.807], [5.723, 10.538, 6.119], [9.308, 3.67, 0.265], [9.812, 10.894, 2.815], [11.155, 10.496, 11.922], [9.242, 4.16, 3.388], [3.622, 11.439, 3.669], [7.968, 6.367, 0.06], [7.301, 1.511, 7.545], [6.682, 3.933, 10.661], [9.187, 4.191, 8.819], [6.509, 4.361, 1.93], [2.472, 8.744, 2.762], [7.893, 6.015, 6.165], [5.889, 6.034, 8.599], [4.457, 2.894, 8.962], [10.752, 1.575, 7.594], [3.729, 0.616, 11.243], [11.215, 1.875, 2.69]]}}, "run_times": ["tight r²SCAN relaxation in our DFT code, 6 runs (100 atoms): 56 to 196 s each on 16 vCPUs (AMD EPYC, Intel Xeon).", "r²SCAN relaxations in our DFT code at a strain of each sign, 22 runs (100 atoms): 93 to 318 s each on 16 vCPUs (AMD EPYC, Intel Xeon)."]}